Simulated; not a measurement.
{"formula": "ZnSnO3", "space_group": "R3c", "property": "spin–orbit splittings at the band edges", "method": {"name": "r²SCAN with spin–orbit coupling", "program": "our DFT code", "known_error": "In our tests on 11 semiconductors with no atom heavier than tellurium, r²SCAN's split-off energies were typically 5% under the measured ones (in Carrier and Wei, arXiv:cond-mat/0403409), while its gaps are usually too narrow, and its spin splittings have had only one test against measurement (Sakano et al., arXiv:1205.3005)."}, "notes": ["The bands, and so the gap, were made self-consistent with spin–orbit coupling, with no atom moved.", "The remaining notes are on the crystal's structure and ground state.", "The gap of an oxide of Zn, Cd, In or tetravalent Sn in r²SCAN is often half the real one."], "caution": "The crystal's structure or ground state is in some doubt; see the notes after the results.", "structure": {"cell": {"a": 5.27, "c": 14.021}, "sites": [["Zn", "6a", 0, 0, 0], ["Sn", "6a", 0, 0, 0.2179], ["O", "18b", 0.0358, 0.3569, 0.2876]], "relaxed_in": "r²SCAN", "starting_structure": "a calculated one from the Materials Project"}, "values": {"r²SCAN_gap_without_the_coupling_eV": 2.0, "r²SCAN_gap_with_the_coupling_eV": 1.99, "valence_top_at": "Γ", "conduction_bottom_at": "Γ", "valence_spin_splitting_meV": 0, "valence_spin_splitting_coefficient_α_eV_Å": "under 0.05", "conduction_spin_splitting_meV": 0, "conduction_spin_splitting_coefficient_α_eV_Å": "under 0.05"}, "measured": ["Measured: band gap 3.4 eV."], "ground_state": {"method": "r²SCAN", "program": "our DFT code", "energy_above_hull_meV_per_atom": 32, "magnetic_order": "none"}, "notes_on_the_results": {"notes": ["Without the coupling, neither edge is a threefold level that lies clear of the other bands, so no split-off energy is given.", "Spins at the valence edge: the band's two branches lie within 1 meV of each other. Near Γ they have no splitting that is linear in k, or one with a coefficient under 0.05 eV Å.", "Spins at the conduction edge: the band's two branches lie within 1 meV of each other. Near Γ they have no splitting that is linear in k, or one with a coefficient under 0.05 eV Å.", "The remaining notes are on the crystal's structure and ground state.", "Only estimates put some other structures of this formula higher, so one may still be lower. They rest partly on a stored DFT result in VASP's r²SCAN+rVV10, shifted by a fit to the scale of our DFT code's r²SCAN, and partly on a structure that a learned potential relaxed, and DFT didn't."]}, "run_times": {"this_property": ["Our DFT code, r²SCAN+SOC single point with band energies (10 atoms, 108 k-points, with a search for the band edges): 50 s on 16 vCPUs (AMD EPYC)."]}}